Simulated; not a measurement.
{"formula": "Hf3Pd4P3", "space_group": "Pnma", "property": "Bader charges", "method": {"name": "r²SCAN, with Bader's analysis of the density", "program": "our DFT code", "known_error": "In our tests on over 100 crystals, our DFT code's and VASP's mean charges of an element differed by 0.01 e in the median, and by about 0.3 e at most, in perchlorates, where our DFT code's match a calculation with all the electrons."}, "notes": ["Sites are numbered by element in the order of the structure's list, and are given only where an element's atoms differ by 0.05 e or more.", "A Bader charge is not an oxidation state: in a salt it's usually smaller, and in an alloy it also counts how the atoms share the space.", "Our own script averages the atoms' charges, and gives any maximum of the density on a bond between two like atoms of a non-metal or metalloid to those atoms.", "Electrons between the atoms, as in an electride, count as an atom's unless the density has a maximum there.", "The values leave out spin–orbit coupling."], "structure": {"cell": {"a": 16.397, "b": 3.785, "c": 10.002}, "sites": [["Hf", "4c", 0.0479, 0.25, 0.1179], ["Hf", "4c", 0.2395, 0.25, 0.9779], ["Hf", "4c", 0.4389, 0.25, 0.0878], ["Pd", "4c", 0.0805, 0.25, 0.8181], ["Pd", "4c", 0.1285, 0.25, 0.3821], ["Pd", "4c", 0.2939, 0.25, 0.2682], ["Pd", "4c", 0.3244, 0.25, 0.6896], ["P", "4c", 0.1769, 0.25, 0.6094], ["P", "4c", 0.3861, 0.25, 0.4663], ["P", "4c", 0.4567, 0.25, 0.8205]], "relaxed_in": "r²SCAN", "starting_structure": "a measured one from the Crystallography Open Database"}, "values": {"mean_charges_e": {"Hf": 1.74, "Pd": -0.49, "P": -1.09}, "charges_of_unlike_sites_e": {"Hf1": 1.74, "Hf2": 1.79, "Hf3": 1.68, "Pd1": -0.51, "Pd2": -0.52, "Pd3": -0.46, "Pd4": -0.46, "P1": -1.02, "P2": -1.12, "P3": -1.12}, "mean_basin_volumes_Å3": {"Hf": 13.2, "Pd": 16.5, "P": 16.6}}, "ground_state": {"method": "r²SCAN", "program": "our DFT code", "energy_above_hull_meV_per_atom": 26, "magnetic_order": "none"}, "run_times": {"this_property": ["Our DFT code, r²SCAN single point with Bader charges (40 atoms, 195 k-points): 1.7 min on 16 vCPUs (AMD EPYC)."]}}